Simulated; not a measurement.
{"formula": "Ni3Pd2Pt", "space_group": "P-1", "property": "electric field gradients and quadrupole couplings", "method": {"name": "r²SCAN", "program": "our DFT code", "known_error": "These runs use our DFT code's usual PAW data, as the ground state did."}, "notes": ["The gradients are for atoms at rest. Vzz is the tensor's principal value of largest size. A coupling is the size of eQVzz/h, for the isotope's tabulated quadrupole moment Q (Stone, IAEA, INDC(NDS)-0833, 2021). A site's number counts its element's sites in the structure's order.", "Spin–orbit coupling is left out, which can move the gradients at and beside Pt. In our tests it moved some heavy elements' by next to nothing, and Bi's in Bi₂Se₃ by over half.", "We haven't compared a gradient at Pt with measurement, so the known error doesn't cover it.", "The gradients are those of the magnetic state, whose order, uneven filling of the orbitals or slight distortion can give a site a gradient or an asymmetry that the structure's symmetry forbids. Where it makes a site's atoms differ, the largest is given. An NQR line leaves out the hyperfine field of that order, which would split it.", "The remaining notes are on the crystal's structure and ground state.", "r²SCAN can give a metal moments that are too large, or that the real one lacks, and can choose the wrong order."], "caution": "Some of these results are doubtful; see the notes after them.", "structure": {"cell": {"a": 4.617, "b": 5.228, "c": 6.491, "alpha": 91.54, "beta": 91.46, "gamma": 91.65}, "sites": [["Ni", "2i", 0.0703, 0.37, 0.3349], ["Ni", "2i", 0.2326, 0.6279, 0.999], ["Ni", "2i", 0.4084, 0.883, 0.6679], ["Pd", "2i", 0.2587, 0.1395, 0.0117], ["Pd", "2i", 0.4194, 0.3947, 0.6752], ["Pt", "2i", 0.0944, 0.8694, 0.3388]], "relaxed_in": "r²SCAN", "starting_structure": "a calculated one from the Alexandria database"}, "values": {"sites": {"Ni1": {"Vzz_1e21_V_per_m2": -0.93, "asymmetry": 0.96, "isotope": "61Ni", "quadrupole_coupling_size_MHz": 3.64, "highest_NQR_line_MHz": 2.08}, "Ni2": {"Vzz_1e21_V_per_m2": -2.71, "asymmetry": 0.97, "isotope": "61Ni", "quadrupole_coupling_size_MHz": 10.6, "highest_NQR_line_MHz": 6.08}, "Ni3": {"Vzz_1e21_V_per_m2": 1.49, "asymmetry": 0.1, "isotope": "61Ni", "quadrupole_coupling_size_MHz": 5.83, "highest_NQR_line_MHz": 2.92}, "Pd1": {"Vzz_1e21_V_per_m2": 1.18, "asymmetry": 0.82, "isotope": "105Pd", "quadrupole_coupling_size_MHz": 18.9, "highest_NQR_line_MHz": 5.14}, "Pd2": {"Vzz_1e21_V_per_m2": -1.61, "asymmetry": 0.14, "isotope": "105Pd", "quadrupole_coupling_size_MHz": 25.7, "highest_NQR_line_MHz": 7.69}, "Pt": {"Vzz_1e21_V_per_m2": -2.65, "asymmetry": 0.46, "Vzz_axis": "at 57° to its shortest bond (to Ni)"}}}, "ground_state": {"method": "r²SCAN", "program": "our DFT code", "energy_above_hull_meV_per_atom": 47, "magnetic_order": "ferromagnetic"}, "notes_on_the_results": {"notes": ["At Pt, a coarser mesh of k-points changes the gradient by 12%.", "By Löwdin's projections in our DFT code, Pt's d orbitals hold 9.04 electrons, and dxy + dx²−y² − (dxz + dyz)/2 − dz² is +0.03, with z along the axis of Vzz. These counts move charge from anions to cations, so they compare only between sites with like neighbours, and to about 0.03 electron. A positive imbalance makes Vzz more positive, but uneven p orbitals, which aren't counted, often outweigh it.", "The gradient at Pd1, Pd2 and Pt is what is left of large parts that cancel. In our repeats of gradients over 0.3 × 10²¹ V/m² that passed our other checks, our DFT code's and VASP's sizes differed by over a quarter at 3 of 36 sites of Pd.", "The gradient at Ni1, Ni2 and Ni3 is less sure than the known error says. In our repeats of gradients over 0.3 × 10²¹ V/m² that passed our other checks, our DFT code's and VASP's sizes differed by over a quarter at 17 of 48 sites of Ni, against 4% of the sites of most other elements.", "At Ni1, Ni2, Ni3, Pd1 and Pd2, a coarser mesh of k-points may change the gradient by up to a quarter, or by 0.04 × 10²¹ V/m² where it is small.", "Where the asymmetry is near 1, Vzz's sign and axis say little."]}, "run_times": {"this_property": ["Our DFT code, r²SCAN single point with electric field gradients (12 atoms, 1,152 k-points, spin-polarised): 3.5 min on 16 vCPUs (Intel Xeon).", "Our DFT code, r²SCAN single point with electric field gradients on a coarser k-mesh as a check (12 atoms, 560 k-points, spin-polarised): 1.8 min on 16 vCPUs (Intel Xeon).", "Our DFT code, r²SCAN single point (12 atoms, 560 k-points, spin-polarised): 3.3 min on 16 vCPUs (Intel Xeon).", "Together these used 2.3 vCPU-hours."]}}